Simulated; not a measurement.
{"formula": "Ca2Au7Zn", "space_group": "P-4m2", "property": "plasma frequency and Fermi velocity", "method": {"name": "r²SCAN", "program": "The DFT code and BoltzTraP2 26.3.1", "known_error": "In our tests on 28 metals, its plasma frequencies missed the measured ones by 13% in the median and were mostly too high, most of all in the magnets Fe and FeSn, at 1.7 and 2.6 times the measured."}, "notes": ["BoltzTraP2 interpolated the bands from 266 irreducible k-points. The sums over the Fermi surface are at 300 K, without spin–orbit coupling. The plasma frequency is Drude's, unscreened. All electrons are taken to have one mean free path λ, which isn't calculated. Correlations that make electrons heavier are left out."], "structure": {"cell": {"a": 3.956, "c": 13.3}, "sites": [["Ca", "2g", 0, 0.5, 0.2494], ["Au", "1a", 0, 0, 0], ["Au", "1b", 0.5, 0.5, 0], ["Au", "1c", 0.5, 0.5, 0.5], ["Au", "2g", 0, 0.5, 0.6452], ["Au", "2g", 0, 0.5, 0.8469], ["Zn", "1d", 0, 0, 0.5]], "relaxed_in": "r²SCAN", "starting_structure": "a calculated one from the Alexandria database"}, "values": {"plasma_frequency_eV": 4.84, "rms_fermi_velocity_1e5_m_per_s": 6.97, "resistivity_times_mean_free_path_1e-16_ohm_m2": 15.9, "lowest_plasma_frequency_eV": 4.59, "highest_plasma_frequency_eV": 5.31, "resistivity_times_mean_free_path_along_best_axis_1e-16_ohm_m2": 13.1, "resistivity_times_mean_free_path_along_worst_axis_1e-16_ohm_m2": 17.9}, "ground_state": {"method": "r²SCAN", "program": "dft", "energy_above_hull_meV_per_atom": 72, "magnetic_order": "none"}, "notes_on_the_results": {"notes": ["The plasma frequency is 4.59 eV in the ab plane and 5.31 along c, with a root mean square of 4.84. On their own k-mesh, these sums have 0.38 states per eV and atom at the Fermi level.", "The resistivity times λ is 17.9 × 10⁻¹⁶ Ω m² in the ab plane and 13.1 along c, with a harmonic mean of 15.9."]}, "run_times": {"this_property": ["r²SCAN single point with band energies (10 atoms, 196 k-points, bands at 56 k-points): 26 s on 4 vCPUs (Intel Xeon).", "r²SCAN single point with band energies, 4 runs (10 atoms, 196 k-points): from 18 s (bands at 110 k-points) to 43 s (bands at 266 k-points) on 16 vCPUs, summing to 1.9 min.", "BoltzTraP2, band interpolation and Boltzmann transport, 3 runs (10 atoms, 8 bands): from 12 s (56 irreducible k-points) to 14 s (266 irreducible k-points) on 4 vCPUs (AMD EPYC), summing to 39 s.", "Together these used 35 vCPU-minutes."]}}